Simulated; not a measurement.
{"formula": "KNaS", "space_group": "Pnma", "property": "phonon spectrum", "method": {"name": "harmonic phonons by finite displacements in r²SCAN", "program": "The DFT code for the forces and phonopy 4.13 for the interpolation, with our own scripts for the force constants and sums", "known_error": "In our tests of r²SCAN on insulators without moments, the highest optical frequency at Γ, without any longitudinal shift, was typically 1.3% from the measured one (91 crystals) and the entropy at 298 K 1.2% (62), with nine in ten within about 6 and 4%, but one soft polar mode was 30% too low."}, "notes": ["The force constants are from frozen waves at 9 distinct wavevectors, on a superlattice that is at least 18 Å across.", "The LO–TO splitting is from Born charges and ε∞ found by perturbation theory with r²SCAN.", "The optical frequencies at Γ are without the shift of the longitudinal modes.", "The sums over the modes are given whether or not the crystal survives to each temperature, and leave out anharmonicity and thermal expansion.", "An instability between the calculated wavevectors could be missed, as could a weak one to a uniform strain.", "The Debye temperature is that of a Debye spectrum with the same mean frequency, and can lie far from the usual one, which rests on the sound waves.", "The dispersion's lines are in the reciprocal axes of the conventional cell, and run from Γ up to the wave that doubles the primitive cell. A point with * is interpolated, which is least sure for the lowest branches, and can make a real mode imaginary. At ζ = 0 the longitudinal modes have their shift for that direction.", "Wavevectors q are in the reciprocal axes of the conventional cell.", "The remaining notes are on the crystal's structure and ground state.", "The gap in r²SCAN is typically 20 to 30% too narrow, by our tests."], "values": {"has_imaginary_modes": false, "highest_frequency_cm-1": 278, "optical_frequencies_at_gamma_cm-1": [84, 90, 97, 99, 102, 106, 108, 108, 114, 127, 129, 130, 130, 134, 136, 141, 161, 169, 169, 171, 182, 184, 190, 193, 200, 204, 204, 204, 209, 210, 212, 222, 230], "highest_longitudinal_frequency_at_gamma_cm-1": 278, "frequencies_at_zone_boundary_cm-1": {"q = (1/2, 0, 0)": [51, 51, 61, 61, 93, 93, 100, 100, 106, 106, 106, 106, 120, 120, 123, 123, 139, 139, 144, 144, 157, 157, 187, 187, 197, 197, 203, 203, 207, 207, 209, 209, 214, 214, 253, 253], "q = (0, 0, 1/2)": [54, 54, 62, 62, 84, 84, 102, 102, 104, 104, 114, 114, 132, 132, 133, 133, 134, 134, 150, 150, 162, 162, 179, 179, 190, 190, 197, 197, 202, 202, 209, 209, 211, 211, 261, 261], "q = (1/2, 0, 1/2)": [69, 69, 77, 77, 77, 77, 87, 87, 112, 112, 114, 114, 129, 129, 134, 134, 139, 139, 146, 146, 148, 148, 167, 167, 188, 188, 195, 195, 203, 203, 208, 208, 241, 241, 249, 249], "q = (1/2, 1/2, 0)": [83, 83, 83, 83, 97, 97, 97, 97, 111, 111, 111, 111, 133, 133, 133, 133, 155, 155, 155, 155, 179, 179, 179, 179, 187, 187, 187, 187, 205, 205, 205, 205, 227, 227, 227, 227], "q = (0, 1/2, 1/2)": [84, 84, 86, 86, 93, 93, 97, 97, 101, 101, 126, 126, 127, 127, 136, 136, 148, 148, 164, 164, 173, 173, 179, 179, 184, 184, 197, 197, 203, 203, 207, 207, 222, 222, 222, 222], "q = (0, 1/2, 0)": [87, 87, 89, 89, 92, 92, 101, 101, 109, 109, 114, 114, 131, 131, 134, 134, 158, 158, 159, 159, 172, 172, 179, 179, 182, 182, 196, 196, 205, 205, 206, 206, 210, 210, 234, 234], "q = (1/2, 1/2, 1/2)": [89, 89, 89, 89, 95, 95, 95, 95, 107, 107, 107, 107, 126, 126, 126, 126, 152, 152, 152, 152, 180, 180, 180, 180, 199, 199, 199, 199, 208, 208, 208, 208, 218, 218, 218, 218]}, "dispersion_cm-1": {"(ζ, 0, 0)": {"ζ = 0": [0, 0, 0, 84, 90, 97, 99, 102, 106, 108, 109, 114, 127, 129, 130, 130, 136, 141, 141, 161, 169, 169, 173, 182, 190, 193, 200, 204, 204, 204, 209, 210, 212, 222, 227, 268], "ζ = 1/4*": [29, 32, 51, 73, 85, 95, 98, 100, 103, 107, 108, 116, 124, 126, 132, 133, 134, 140, 141, 148, 156, 170, 182, 184, 190, 194, 201, 204, 205, 206, 209, 209, 215, 223, 235, 264], "ζ = 1/2": [51, 51, 61, 61, 93, 93, 100, 100, 106, 106, 106, 106, 120, 120, 123, 123, 139, 139, 144, 144, 157, 157, 187, 187, 197, 197, 203, 203, 207, 207, 209, 209, 214, 214, 253, 253]}, "(0, ζ, 0)": {"ζ = 0": [0, 0, 0, 84, 90, 97, 99, 102, 106, 108, 109, 114, 127, 129, 130, 130, 134, 141, 149, 161, 169, 169, 171, 182, 184, 190, 193, 200, 204, 204, 209, 210, 212, 222, 230, 278], "ζ = 1/4*": [52, 58, 77, 89, 94, 96, 96, 100, 102, 106, 113, 118, 124, 130, 132, 141, 143, 144, 159, 169, 170, 171, 176, 181, 185, 185, 187, 195, 203, 203, 205, 207, 216, 220, 221, 267], "ζ = 1/2": [87, 87, 89, 89, 92, 92, 101, 101, 109, 109, 114, 114, 131, 131, 134, 134, 158, 158, 159, 159, 172, 172, 179, 179, 182, 182, 196, 196, 205, 205, 206, 206, 210, 210, 234, 234]}, "(0, 0, ζ)": {"ζ = 0": [0, 0, 0, 84, 90, 97, 99, 102, 106, 108, 109, 114, 127, 129, 130, 134, 136, 141, 147, 161, 169, 171, 171, 182, 184, 190, 200, 203, 204, 204, 204, 209, 210, 222, 230, 273], "ζ = 1/4*": [28, 32, 42, 83, 87, 92, 96, 99, 107, 109, 112, 122, 124, 129, 132, 134, 135, 139, 141, 160, 163, 171, 178, 180, 188, 189, 196, 201, 202, 204, 209, 210, 210, 212, 246, 270], "ζ = 1/2": [54, 54, 62, 62, 84, 84, 102, 102, 104, 104, 114, 114, 132, 132, 133, 133, 134, 134, 150, 150, 162, 162, 179, 179, 190, 190, 197, 197, 202, 202, 209, 209, 211, 211, 261, 261]}}, "density_of_states": {"bin_width_cm-1": 20, "percent_of_modes": [0, 1, 2, 4, 14, 12, 12, 11, 8, 14, 15, 4, 3, 1]}, "mean_frequency_cm-1": 151, "mean_frequency_by_element_cm-1": {"K": 114, "Na": 169, "S": 170}, "debye_temperature_of_the_mean_frequency_K": 289, "widest_gap_cm-1": 0, "zero_point_energy_meV_per_atom": 28.1, "vibrational_free_energy_meV_per_atom": {"50 K": 28, "100 K": 24, "200 K": 4, "298 K": -28, "600 K": -167, "1000 K": -412}, "vibrational_entropy_J_per_K_mol_atoms": {"50 K": 3.4, "100 K": 12.0, "200 K": 25.9, "298 K": 35.2, "600 K": 52.2, "1000 K": 64.8}, "isochoric_heat_capacity_J_per_K_mol_atoms": {"50 K": 7.7, "100 K": 17.0, "200 K": 22.4, "298 K": 23.8, "600 K": 24.6, "1000 K": 24.8}, "isochoric_specific_heat_at_298_K_J_per_g_K": 0.757, "mean_on_site_force_constant_N_per_m": {"K": 33, "Na": 42, "S": 59}, "rms_displacement_along_one_axis_at_298_K_Å": {"K": 0.143, "Na": 0.135, "S": 0.117}, "rms_displacement_along_one_axis_at_0_K_Å": {"K": 0.065, "Na": 0.07, "S": 0.059}, "rms_displacement_by_axis_at_298_K_Å": {"K": {"a": 0.138, "b": 0.14, "c": 0.15}, "Na": {"a": 0.139, "b": 0.13, "c": 0.134}, "S": {"a": 0.117, "b": 0.112, "c": 0.122}}}, "structure": {"cell": {"a": 7.783, "b": 4.632, "c": 8.297}, "sites": [["K", "4c", 0.0121, 0.25, 0.1845], ["Na", "4c", 0.146, 0.25, 0.5757], ["S", "4c", 0.282, 0.25, 0.8953]], "relaxed_in": "r²SCAN", "starting_structure": "a calculated one from the Materials Project"}, "ground_state": {"method": "r²SCAN", "program": "dft", "energy_above_hull_meV_per_atom": 0, "magnetic_order": "none"}, "notes_on_the_results": {"notes": ["The zone's boundary is listed only where a wave doubles the cell. The softest mode there has 48% of its kinetic energy on K, 31% on S and 21% on Na, and moves the atoms mostly along c. K moves furthest.", "The spectrum has no gap wider than 6 cm⁻¹."]}, "run_times": {"this_property": ["r²SCAN single point, 13 runs (12 atoms, 64 k-points): 17 to 25 s each on 4 vCPUs (AMD EPYC), summing to 4.7 min.", "r²SCAN single point, 56 runs: from 10 s (24 atoms, 32 k-points) to 26 s (48 atoms, 16 k-points) on 16 vCPUs (AMD EPYC), summing to 15 min.", "r²SCAN DFPT permittivity and Born charges with their ground state (12 atoms, 45 k-points, further k-points of its own for the field's response): 12 s on 16 vCPUs (AMD EPYC).", "phonopy, phonon spectrum and thermal properties from given force constants (12 atoms): 5 s on 4 vCPUs (Intel Xeon).", "phonopy, phonon density of states from given force constants (12 atoms): 3 s on 4 vCPUs (Intel Xeon).", "phonopy, phonon dispersion from given force constants (12 atoms): 2 s on 4 vCPUs (Intel Xeon).", "Together these used 4.4 vCPU-hours."]}}